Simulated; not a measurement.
{"formula": "Ti2MoNi", "space_group": "P4/mmm", "property": "electric field gradients and quadrupole couplings", "method": {"name": "r²SCAN", "program": "our DFT code", "known_error": "In our tests on 74 crystals, 83 quadrupole couplings of various elements lay typically 10% from the measured ones, and within 25% four times in five, though small ones can be far off."}, "notes": ["The gradients are for atoms at rest. Vzz is the tensor's principal value of largest size. A coupling is the size of eQVzz/h, for the isotope's tabulated quadrupole moment Q (Stone, IAEA, INDC(NDS)-0833, 2021).", "The gradient at Ni is less sure than the known error says. In our repeats of gradients over 0.3 × 10²¹ V/m² that passed our other checks, our DFT code's and VASP's sizes differed by over a quarter at 17 of 48 sites of Ni and 12 of 44 of Ir, against 4% of all others."], "caution": "Some of these results are doubtful; see the notes after them.", "values": {"sites": {"Ti": {"Vzz_1e21_V_per_m2": 1.87, "asymmetry": 0.0, "Vzz_axis": "along c", "isotope": "49Ti", "quadrupole_coupling_size_MHz": 11.2, "highest_NQR_line_MHz": 2.39}, "Mo": {"Vzz_1e21_V_per_m2": 6.04, "asymmetry": 0.0, "isotope": "95Mo", "quadrupole_coupling_size_MHz": 3.21, "highest_NQR_line_MHz": 0.964}, "Ni": {"Vzz_1e21_V_per_m2": -3.11, "asymmetry": 0.0, "isotope": "61Ni", "quadrupole_coupling_size_MHz": 12.2, "highest_NQR_line_MHz": 6.08}}}, "structure": {"cell": {"a": 3.111, "c": 6.025}, "sites": [["Ti", "2g", 0, 0, 0.2521], ["Mo", "1c", 0.5, 0.5, 0], ["Ni", "1d", 0.5, 0.5, 0.5]], "relaxed_in": "r²SCAN", "starting_structure": "a calculated one from the Open Quantum Materials Database"}, "ground_state": {"method": "r²SCAN", "program": "our DFT code", "energy_above_hull_meV_per_atom": 21, "magnetic_order": "none"}, "notes_on_the_results": {"notes": ["At Mo and Ni, a coarser mesh of k-points may change the gradient by up to a quarter, or by 0.04 × 10²¹ V/m² where it is small.", "The remaining notes are on the crystal's structure and ground state.", "The crystal lies 21 meV per atom above another structure of this formula, one from the Materials Project in space group Fm-3m."]}, "run_times": {"this_property": ["Our DFT code, r²SCAN single point with electric field gradients (4 atoms, 16,848 k-points): 23 s on 16 vCPUs (Intel Xeon).", "Our DFT code, r²SCAN single point with electric field gradients (4 atoms, 6,498 k-points): 42 s on 4 vCPUs (Intel Xeon).", "Together these used 8.9 vCPU-minutes."]}}